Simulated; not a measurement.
{"formula": "KYbW2O8", "space_group": "C2/c", "property": "a calculation that gave no result", "of": "the optical frequencies, with the atoms that move in each", "method": {"name": "lattice dynamics at Γ, starting from the crystal as relaxed in LAK", "program": "VASP 6.6.1", "in_general": "The harmonic frequencies at the zone centre of the primitive cell are calculated in the ground state's own method and magnetic order, for a metal or an insulator. They leave out the longitudinal shift, anharmonicity and the rest of the zone, so they can't show that a crystal is stable. Against 15 or more crystals' measurements, r²SCAN's and HSE06's highest frequency was typically 2 or 3% off, more if soft. Our DFT code gives the force constants, or VASP the forces on displaced atoms, from which our own scripts take them. The scripts impose the crystal's symmetry and the acoustic sum rule, and find the modes."}, "notes": ["Its times may leave out other runs that it had begun."], "structure": {"cell": {"a": 10.724, "b": 10.284, "c": 7.598, "beta": 131.11}, "sites": [["K", "4e", 0, 0.201, 0.25], ["Yb", "4e", 0, 0.7731, 0.25], ["W", "8f", 0.198, 0.5022, 0.7381], ["O", "8f", 0.0231, 0.3915, 0.9667], ["O", "8f", 0.1253, 0.0831, 0.6881], ["O", "8f", 0.1924, 0.4207, 0.4428], ["O", "8f", 0.2222, 0.1566, 0.1222]], "relaxed_in": "LAK", "starting_structure": "a calculated one from the Materials Project"}, "notes_on_the_results": {"notes": ["The electrons did not reach self-consistency in VASP."]}, "run_times": {"this_calculation": ["VASP, check of an input that wasn't run, unfinished: 4 s on 16 vCPUs (AMD EPYC).", "VASP, LAK single point, with its SCF unconverged (48 atoms, 32 k-points, spin-polarised): 14 h on 16 vCPUs (AMD EPYC).", "VASP, LAK forces in one displaced cell for Γ phonons, with its SCF unconverged (24 atoms, 75 k-points, spin-polarised): 2.5 h on 16 vCPUs (AMD EPYC).", "Together these used 261 vCPU-hours."]}}